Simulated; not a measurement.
{"formula": "MgS", "space_group": "F-43m", "property": "relaxed structure and ground state", "method": {"name": "PBEsol", "program": "dft", "in_general": "The crystal is relaxed with density functional theory in a plane-wave PAW code, using PBEsol, a GGA functional, with spin. DFT starts from a learned potential's guess (PET-MAD or PET-OMat) where that lies near the starting structure, and from the starting structure too where the guess goes far. A few collinear magnetic orders are tried wherever a moment survives, and the relaxation keeps the starting symmetry unless such an order lowers it. All this is at 0 K, for perfectly ordered crystals, without zero-point energy, spin–orbit coupling, a Hubbard U or long-range dispersion forces."}, "structure": {"cell": {"a": 5.652}, "sites": [["Mg", "4a", 0, 0, 0], ["S", "4c", 0.25, 0.25, 0.25]], "relaxed_in": "PBEsol", "starting_structure": "a calculated one from the Open Quantum Materials Database", "before_relaxation": {"space_group": "F-43m", "cell": {"a": 5.68}, "sites": [["Mg", "4a", 0, 0, 0], ["S", "4c", 0.25, 0.25, 0.25]]}}, "values": {"volume_Å3_per_atom": 22.57, "density_g_per_cm3": 2.07, "formation_energy_eV_per_atom": -1.409, "band_gap_eV": 3.32, "least_direct_gap_eV": 3.32, "magnetic_order": "none"}, "notes_on_the_results": {"notes": ["Relaxed MgS: space group F-43m, 2 atoms in the primitive cell, 22.57 Å³ per atom, 2.07 g/cm³", "Neighbours: Mg has 4 S at 2.45 Å [MgS₄ tetrahedron]. S has 4 Mg at 2.45 Å. The shortest Mg–Mg distance is 4.00 Å.", "Formation energy: −1.409 eV per atom, from hcp Mg (space group P6_3/mmc) and orthorhombic S₈ (space group Fddd).", "Magnetism: no moments survive from a start with parallel spins.", "Band gap (PBEsol): 3.32 eV, direct, at Γ."]}, "run_times": {"this_calculation": ["PBEsol single point, 2 runs (2 atoms): 3 s (6×6×6 k-mesh, spin-polarised) and 3 s (1,024 k-points) on 4 vCPUs (AMD EPYC).", "PBEsol relaxation (2 atoms, 6×6×6 k-mesh, 4 steps): 3 s on 4 vCPUs (AMD EPYC).", "PBEsol single point with band energies, 2 runs (2 atoms, 6×6×6 k-mesh): 3 s (bands at 68 k-points) and 3 s (bands at 9 k-points) on 4 vCPUs (AMD EPYC).", "Together these used 60 vCPU-seconds."]}}